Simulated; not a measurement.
{"formula": "LiY2Os", "space_group": "Fm-3m", "property": "relaxed structure and formation energy", "method": {"name": "r²SCAN", "program": "our DFT code", "known_error": "On alloys and other crystals with few anions or none in our tests, it missed measured formation enthalpies by 0.05 eV per atom and volumes by 1.5% on average. Its competing phases and elements may have used any of our builds. Put on one zero, their energies agreed within 0.13 meV per atom in nine of ten, but about one magnetic run in fifty ended in another state."}, "notes": ["A learned potential took the relaxation's first steps, and DFT finished it. No distortion of lower symmetry was looked for, except any that an order of spins or orbitals brings, so the crystal may be unstable against one.", "The values with spin–orbit coupling rest on a further run, with no atom moved. All the others leave it out. In our tests on six compounds, our DFT code and VASP differed by 0.01 eV per atom on average in the coupling's effect on the formation energy.", "The hull is built from a list of measured and predicted phases of these elements, in the same method. Most of those were relaxed by a learned potential and then loosely by DFT, which in a few left the potential's cell as it was.", "In our tests the cohesive energies of 22 transition metals missed by 0.4 eV per atom on average, and a compound carries its elements' errors in proportion.", "The states at the Fermi level are averaged over about 0.1 eV.", "The formation energy is relative to bcc Li, hcp Y (ferromagnetic in r²SCAN, unlike the real metal; the moments lower that metal by about 40 meV per Y atom) and hcp Os.", "Our list of phases has no other structure of this formula, so none was compared.", "The relaxed crystal is itself among the listed phases, one from the Materials Project."], "values": {"formation_energy_eV_per_atom": -0.199, "energy_above_hull_meV_per_atom": 0, "cohesive_energy_eV_per_atom": 4.68, "band_gap_eV": 0.0, "states_at_fermi_level_per_eV_per_atom": 0.65, "unenhanced_sommerfeld_coefficient_mJ_per_K2_per_mol_of_atoms": 1.53, "density_g_per_cm3": 7.47, "volume_Å3_per_atom": 20.83, "magnetic_order": "none", "formation_energy_with_spin_orbit_eV_per_atom": -0.188, "band_gap_with_spin_orbit_eV": 0.0, "states_at_fermi_level_with_spin_orbit_per_eV_per_atom": 0.68, "dimensions_of_bonding": 3, "is_polar": false, "nearest_neighbours_Å": {"Li–Y": 3.0, "Y–Os": 3.0}, "neighbours": {"Li": "8 Y at 3.00 Å and 6 Os at 3.47 Å", "Y": "4 Os at 3.00 Å, 4 Li at 3.00 Å and 6 Y at 3.47 Å", "Os": "8 Y at 3.00 Å and 6 Li at 3.47 Å"}, "lowest_mixture_of_other_formulas": [{"formula": "Y5Os2", "space_group": "C2/c", "share_of_atoms": 0.656, "formation_energy_eV_per_atom": -0.249, "structure_is_by_analogy": true}, {"formula": "Li", "share_of_atoms": 0.25}, {"formula": "YOs2", "space_group": "P6_3/mmc", "share_of_atoms": 0.094, "formation_energy_eV_per_atom": -0.328, "structure_is_from": "the Materials Project"}], "energy_above_that_mixture_meV_per_atom": -5}, "structure": {"cell": {"a": 6.933}, "sites": [["Li", "4a", 0, 0, 0], ["Y", "8c", 0.25, 0.25, 0.25], ["Os", "4b", 0.5, 0.5, 0.5]], "relaxed_in": "r²SCAN", "before_relaxation": {"source": "a calculated one from the Open Quantum Materials Database", "space_group": "Fm-3m", "cell": {"a": 6.934}, "sites": [["Li", "4a", 0, 0, 0], ["Y", "8c", 0.25, 0.25, 0.25], ["Os", "4b", 0.5, 0.5, 0.5]]}}, "notes_on_the_results": {"notes": ["No lower state came from starting with parallel or opposed spins."]}, "run_times": {"relaxation_and_ground_state": ["The learned potential PET-MAD, first guess at the structure, which DFT may not use (4 atoms): 15 s on 4 vCPUs (AMD EPYC).", "Our DFT code, r²SCAN single point, 17 runs: from 5 s (4 atoms, 7×7×7 k-mesh, light settings) to 18 s (8 atoms, 256 k-points, spin-polarised, light settings) on 4 vCPUs (Intel Xeon), summing to 3.0 min.", "Our DFT code, r²SCAN relaxation, 2 runs (4 atoms, 4 steps): 9 s (432 k-points) and 16 s (14×14×14 k-mesh) on 4 vCPUs (Intel Xeon).", "Our DFT code, r²SCAN single point with band energies (4 atoms, 8×8×8 k-mesh, bands at 108 k-points): 8 s on 4 vCPUs (Intel Xeon).", "Our DFT code, r²SCAN single point with density of states (4 atoms, 12×12×12 k-mesh): 13 s on 4 vCPUs (Intel Xeon).", "Our DFT code, r²SCAN+SOC single point with density of states (4 atoms, 12×12×12 k-mesh): 9 s on 16 vCPUs (Intel Xeon).", "Together these used 19 vCPU-minutes."]}}